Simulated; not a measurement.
{"formula": "Mo5Ge3", "space_group": "I4/mcm", "property": "dilute substitutional solute", "of": {"solute": "Zr"}, "method": {"name": "r²SCAN supercell, relaxed in a fixed cell and corrected for its strain", "program": "dft", "known_error": "In pure non-magnetic metals, plain r²SCAN missed 22 measured heats of solution by 0.13 eV on average and up to 0.5, 32 changes of volume by 0.6 Å³ and up to 3.8, with transition metals' the worst, and 18 bindings with a vacancy by 0.07 eV and up to 0.2, and all three heats at saturation were 0.3 to 0.7 eV too high; no compound was checked."}, "notes": ["One atom of Zr took the place of one of Mo or Ge in a supercell of 48 atoms that repeats every 9.8 Å, and the atoms were relaxed in the fixed cell. Each of four unlike sites was calculated.", "An element's sites are numbered in the order in which the structure lists them."], "structure": {"cell": {"a": 9.847, "c": 4.958}, "sites": [["Mo", "4b", 0, 0.5, 0.25], ["Mo", "16k", 0.0775, 0.23, 0], ["Ge", "4a", 0, 0, 0.25], ["Ge", "8h", 0.1678, 0.6678, 0]], "relaxed_in": "r²SCAN", "starting_structure": "a calculated one from the Materials Project"}, "values": {"replaces": "Mo", "site": ["Mo", "16k", 0.0775, 0.23, 0], "heat_of_solution_from_its_element_eV": -1.43, "chemical_potential_of_the_replaced_atom_for_that_heat_from_its_element_eV": -0.16, "heat_of_solution_at_saturation_eV": 0.25, "change_of_volume_Å3_per_solute_atom": 5.8}, "ground_state": {"method": "r²SCAN", "program": "dft", "energy_above_hull_meV_per_atom": 47, "magnetic_order": "none"}, "notes_on_the_results": {"notes": ["Its heat of solution on Mo2 is −1.43 eV, counted from ω-Zr (space group P6/mmm, lower in r²SCAN than its usual form), so dissolving it gives off heat. By these energies the host lies above a mixture of other phases, and so can't grow in equilibrium. The conditions that those would set stand in for its growth, with a chemical potential, counted from the element at 0 K, of −0.16 eV for Mo. The heat would be −0.59 eV on Mo1, 1.21 eV on Ge2 and 2.22 eV on Ge1. At saturation the heat on Mo2 is 0.25 eV, with chemical potentials, counted from the elements at 0 K, of −1.68 eV for Zr and −0.16 eV for Mo, in equilibrium with solid MoGe₂ from the Materials Project, solid Mo₃Ge from the Materials Project and solid Zr₄MoGe₄ (structure by analogy). That heat depends on how stable solid Zr₄MoGe₄ really is, for which only a predicted structure was used. The higher the heat at saturation, the less dissolves. The host lies 47 meV per atom above its competing phases of other formulas, and is taken as level with them for the chemical potentials, which is a convention: setting them by the host and some of those phases could move a heat by many times that much.", "With the Zr on Mo2, relaxing moves the nearest atoms: 6 Ge by 0.05 Å outwards on average; 5 Mo by 0.04 Å outwards on average. The Zr ends 0.04 Å off the site, and as nearest neighbours has 6 Ge at 2.65 to 2.85 Å and 5 Mo at 2.78 to 3.07 Å. By the cell's stress and the host's bulk modulus, each atom of Zr would swell the crystal by 5.8 Å³, or 39% of a mean atom's volume. For the fixed cell's strain, 0.02 eV has been taken off its energy there. The Zr has next to no moment.", "On Mo1 the Zr would change the volume by +5.5 Å³, and has 2 Mo at 2.52 Å and 4 Ge at 2.69 Å. On Ge2 it would change the volume by +8.6 Å³, and has 10 Mo at 2.62 to 2.90 Å and 2 Ge at 3.07 Å. On Ge1 it would change the volume by +10.3 Å³, and has 2 Ge at 2.55 Å and 8 Mo at 2.76 Å.", "No site between the atoms was calculated. Each cell was relaxed again after the Zr had been pushed 0.3 Å off its place, so that no symmetry could hold it. That gained no more than 0.02 eV. A lower form may still have been missed. Zero-point motion and the entropy of vibrations are left out."]}, "run_times": {"this_property": ["Choice of a supercell: 2 s on 16 vCPUs (AMD EPYC).", "r²SCAN single point (16 atoms, 600 k-points): 4.1 min on 4 vCPUs (Intel Xeon 6975P-C).", "r²SCAN single point, 10 runs: from 34 s (48 atoms, 3×3×3 k-mesh, spin-polarised) to 1.9 min (48 atoms, 200 k-points) on 16 vCPUs (AMD EPYC), summing to 11 min.", "r²SCAN relaxation in a fixed cell, 12 runs (48 atoms, 3×3×3 k-mesh): from 24 s (5 steps) to 89 s (7 steps) on 16 vCPUs (AMD EPYC), summing to 9.4 min.", "Together these used 5.7 vCPU-hours.", "Its runs, timed or not, include those on the perfect crystal, but not any shared ones behind its elements' energies and its competing phases."]}}